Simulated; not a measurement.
{"formula": "CdPtF6", "space_group": "R-3", "property": "band gap under pressure", "method": {"name": "r²SCAN, from cells of slightly less and more volume with the shape and atoms relaxed, at 0 K", "program": "dft", "known_error": "In our tests of r²SCAN on nine mostly stiff crystals without moments, the gap's dE/d ln V was on average 1.0 eV from the measured one and its dE/dP 7 meV per GPa, though a soft crystal's error per GPa can be many times that."}, "notes": ["The slopes leave out spin–orbit coupling, which can change them.", "The remaining notes are on the crystal's structure and ground state.", "In our tests on compounds of Rh, Ir, Pd, Pt or Au with oxygen or a halogen, the gap in r²SCAN was typically 30 to 50% narrower than HSE06's, which may itself be too wide.", "With spin–orbit coupling a gap in r²SCAN is usually too narrow, so it needn't be nearer the real one than the gap without."], "structure": {"cell": {"a": 5.105, "c": 14.668}, "sites": [["Cd", "3a", 0, 0, 0], ["Pt", "3b", 0, 0, 0.5], ["F", "18f", -0.0114, 0.3019, 0.578]], "relaxed_in": "r²SCAN", "starting_structure": "a measured one from the Crystallography Open Database"}, "values": {"gap_slope_with_pressure_meV_per_GPa": 65.7, "gap_slope_with_log_volume_eV": -2.05, "least_direct_gap_slope_with_log_volume_eV": -2.05, "hydrostatic_bulk_modulus_GPa": 31.1}, "ground_state": {"method": "r²SCAN", "program": "dft", "energy_above_hull_meV_per_atom": 0, "band_gap_eV": 2.83, "band_gap_with_spin_orbit_eV": 2.65, "magnetic_order": "none"}, "notes_on_the_results": {"notes": ["With 2% less and more volume (steps of 0.02 in ln V), and the shape and atoms relaxed, the pressure changes by +0.70 and −0.55 GPa, which is a bulk modulus of 31.1 GPa. Each 1% of volume changes a by 0.50% and c by 0.00%.", "The r²SCAN gap changes by +40 meV when squeezed and by −41 meV when stretched, so dE/d ln V is −2.05 eV and dE/dP is 65.7 meV per GPa.", "The gap stays direct, so the least direct gap has nearly the same slope."]}, "run_times": {"this_property": ["r²SCAN relaxation in a fixed cell, 5 runs (8 atoms, 432 k-points): from 6 s (1 step) to 11 s (5 steps) on 16 vCPUs (AMD EPYC), summing to 45 s.", "r²SCAN single point with band energies, 3 runs (8 atoms, 98 k-points, bands at 50 k-points): 7 to 8 s each on 4 vCPUs (AMD EPYC), summing to 23 s.", "Together these used 14 vCPU-minutes."]}}